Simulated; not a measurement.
{"title": "Diffusion of Cd through RuTi, by Ru vacancies", "series": ["Cd in intermetallic compounds, on a host atom's site", "Guests in RuTi, on the Ru site"], "method": "Plane-wave PAW DFT in our DFT code, in a neutral periodic cell of the ideal crystal, of fixed size, at 0 K, with no zero-point energy or spin–orbit coupling. The learned potential PET-OMat-S 1.0 proposed starting structures, and gives none of the values. r²SCAN relaxed them with quicker settings: a 2×2×2 k-mesh, a smearing of 0.2 eV, coarser grids, larger cores for a host's late metals, and plane waves that fade out around 390 eV. r²SCAN's energies are single points at those structures, on a 5×5×5 mesh (interpolated from a coarser one) with that cutoff at 450 eV and a search for lower electronic and magnetic states, and are extrapolated from a smearing of 0.1 eV to none. PBEsol, RPBE and optB86b-vdW gave single points on the coarse mesh, with spin only where r²SCAN has moments and with those structures stretched to each one's own lattice, and take r²SCAN's correction for the mesh.", "search": "The potential found 10 forms and tried 48 paths between them. r²SCAN then made 9 relaxations, screened the saddles that could matter by single points, and made 4 climbing-image elastic bands, from bent starts. No saddle's vibrations were calculated. The search allows one vacancy, within 5.6 Å of the guest, and at most one host atom on a wrong site, so it leaves out clusters of vacancies. This is diffusion through the perfect lattice, while in a real film grain boundaries are often much faster.", "definitions": "The migration barrier is the highest saddle of the lowest path found on which the guest can travel without end, over the defect's lowest form. The pair has to travel as a whole, so the vacancy must also get round the guest, or leave it and come back. A binding energy is positive where the two attract. The activation energies are the highest saddle over the lone guest on its site, with and without the cost of making the vacancy, and hold at low temperature while few guests are paired. But where a vacancy costs less than the binding energy, most guests on these sites are paired in equilibrium, so the one with equilibrium vacancies counts from the pair, and equals the migration barrier. Clusters aren't allowed for. A guest that prefers another sort of site has to pay that difference too. A removed host atom goes to a reservoir at either of two limits. Each is where the host meets that pure element (hexagonal close-packed Ru; hexagonal close-packed Ti) or, if that comes first, where the other element's vacancies cost nothing. Each method has its own limits, which are named as in r²SCAN. These are outer bounds, which ignore antisites, the host's other compounds and any that the guest would form. A relaxation volume is by how much the defect would swell a free crystal, and directions are on the conventional cell's three axes.", "known_errors": "Against measurements, the main method's activation energies with equilibrium vacancies, taken at a pure element's chemical potential or midway between the two and not at these records' narrower limits, were 51% off on average (2.25 eV, and at worst 101% too high, for Mo in MoSi₂) for 10 cases in TiC, ZrC, NbC, NiAl, MoSi₂, TiSi₂, CoSi₂ and TiN, and 9 were too high. That misses our mark for the values. The other functionals erred alike. The cell's size and the search's limits explain a part. The rest, which wasn't tested, is probably that real samples are off stoichiometry, and diffuse by clusters of defects or along boundaries. So diffusion in a real film may be many decades faster. The barrier wasn't checked apart from the other terms. In tests, a final mesh 1.6 times as dense moved 9 barriers by 0.01 eV on average (0.4% of their size, and 0.03 eV at most), and 21 vacancies' formation energies by 0.03 eV on average (1.4% of their size, and 0.13 eV at most). Cells of twice the size moved 14 barriers by 0.09 eV on average (3.0% of their size, and 0.39 eV at most), and 12 vacancies' formation energies by 0.07 eV on average (2.3% of their size, and 0.29 eV at most). VASP in our DFT code's place moved 7 barriers by 0.01 eV on average (0.3% of their size, and 0.02 eV at most), and 4 vacancies' formation energies by 0.01 eV on average (0.3% of their size, and 0.02 eV at most). The search can miss a lower path or form. Of 53 routes that a test searched again, twice as hard and with other potentials, 4 ended with a saddle or a resting form over 0.1 eV lower, and 2 with one that much higher, by up to 23% of the barrier. Binding energies are less sure in proportion. The denser mesh moved 7 of them by 0.03 eV on average (9% of their size, and 0.06 eV at most), and the larger cells moved 10 by 0.04 eV (10%, and 0.14 eV at most).", "doubts": ["Some of these results are doubtful; see the notes after them."], "host": {"name": "RuTi", "structure": "CsCl type", "space_group": "Pm-3m (221)", "r²SCAN lattice constants, Å": [3.066, 3.066, 3.066], "r²SCAN bulk modulus, GPa": 229, "supercell": "108 sites, at least 13.01 Å from their images", "formation energy, eV per atom": {"r²SCAN": -0.85, "PBEsol": -0.75, "RPBE": -0.74, "optB86b-vdW": -0.76}, "r²SCAN mean Bader charges, e": {"Ru": -1.45, "Ti": 1.45}, "r²SCAN chemical potentials, in eV from the pure elements'": {"Ru-rich": {"Ru": 0.0, "Ti": -1.7}, "Ti-rich": {"Ru": -1.7, "Ti": 0.0}}}, "values": {"migration barrier, eV": {"r²SCAN": 4.14, "PBEsol": 3.99, "RPBE": 3.76, "optB86b-vdW": 3.89}, "vacancy's formation energy, eV": {"against pure Ru": {"r²SCAN": 2.89, "PBEsol": 2.72, "RPBE": 2.51, "optB86b-vdW": 2.67}, "Ru-rich": {"r²SCAN": 2.89, "PBEsol": 2.72, "RPBE": 2.51, "optB86b-vdW": 2.67}, "Ti-rich": {"r²SCAN": 1.19, "PBEsol": 1.21, "RPBE": 1.03, "optB86b-vdW": 1.14}}, "activation energy with equilibrium vacancies, eV": {"Ru-rich": {"r²SCAN": 6.92, "PBEsol": 6.62, "RPBE": 6.19, "optB86b-vdW": 6.47}, "Ti-rich": {"r²SCAN": 5.22, "PBEsol": 5.11, "RPBE": 4.7, "optB86b-vdW": 4.94}}, "binding energy of the lowest pair, eV": {"r²SCAN": 0.11, "PBEsol": 0.09, "RPBE": 0.08, "optB86b-vdW": 0.08}, "activation energy at a fixed concentration of vacancies, eV": {"r²SCAN": 4.03, "PBEsol": 3.9, "RPBE": 3.68, "optB86b-vdW": 3.8}, "r²SCAN binding energy of a pair 5.31 Å apart, eV": 0.11, "the path's highest hop that moves the guest": {"in which": "an atom of Ti moves 2.52 Å and the guest moves 2.44 Å", "its top over the lowest pair, eV": {"r²SCAN": 1.75, "PBEsol": 1.58, "RPBE": 1.48, "optB86b-vdW": 1.51}}, "directions": "That barrier is for travel in all three dimensions.", "agreement": "r²SCAN, PBEsol, RPBE and optB86b-vdW put the migration barrier from 3.76 to 4.14 eV, a spread of 9% of r²SCAN's value."}, "rates": {"about": "Each is log₁₀ of a rate in s⁻¹, as ν exp(−E/kT) with that functional's energy. ν is 4.5 THz, the frequency in a sine-shaped well of the limiting hop's r²SCAN height, length and mass. That leaves out the entropy and the number of equivalent hops, which can add two or more decades, and an error of 0.1 eV is 0.75 decades at 400 °C.", "one pair's passages over the highest saddle": {"100 °C": {"r²SCAN": -43.3, "PBEsol": -41.3, "RPBE": -38.1, "optB86b-vdW": -39.8}, "400 °C": {"r²SCAN": -18.3, "PBEsol": -17.3, "RPBE": -15.5, "optB86b-vdW": -16.4}, "800 °C": {"r²SCAN": -6.8, "PBEsol": -6.1, "RPBE": -5.0, "optB86b-vdW": -5.6}}}, "the lowest form, in r²SCAN": {"form": "The guest is on a site of Ru, 0.06 Å from its centre. Empty site: Ru (5.3 Å from the guest).", "guest's nearest atoms' distances, Å": {"Ti": [2.71, 2.71, 2.71, 2.74, 2.74, 2.74, 2.77, 2.77], "Ru": [3.04, 3.04, 3.04, 3.1, 3.1, 3.1]}, "guest's Bader charge, e": -0.63, "guest's Bader volume, Å³": 18.0, "guest's moment, μB": 0.0, "relaxation volume, Å³": 2.7, "atoms around the guest (x y z from it, Å)": "Ti -1.55 1.55 -1.60; Ti -1.55 -1.61 1.55; Ti 1.61 1.55 1.54; Ti 1.61 -1.61 1.54; Ti -1.54 -1.61 -1.60; Ti 1.61 1.54 -1.60; Ti 1.60 -1.60 -1.60; Ti -1.60 1.60 1.60; Ru 0.03 -0.03 3.04; Ru -3.04 -0.03 -0.03; Ru 0.03 3.04 -0.03; Ru 0.03 -0.03 -3.10; Ru 0.03 -3.10 -0.03; Ru 3.10 -0.03 -0.03"}, "the highest saddle, in r²SCAN": {"on a hop in which": "an atom of Ru moves 3.1 Å", "that atom's nearest atoms' distances, Å": {"Ti": [2.33, 2.33, 2.35, 2.35]}, "guest's nearest atoms' distances, Å": {"Ti": [2.73, 2.73, 2.74, 2.74, 2.75, 2.75, 2.76, 2.76], "Ru": [3.02, 3.06, 3.08, 3.1, 3.1, 3.35]}, "guest's Bader charge, e": -0.72, "guest's Bader volume, Å³": 19.0, "guest's moment, μB": 0.0, "relaxation volume, Å³": 8.0, "atoms around the guest (x y z from it, Å)": "Ti 1.58 -1.54 -1.60; Ti -1.58 -1.54 -1.60; Ti 1.57 1.61 -1.56; Ti -1.57 1.61 -1.56; Ti 1.56 1.57 1.64; Ti -1.56 1.57 1.64; Ti 1.75 -1.55 1.46; Ti -1.76 -1.55 1.46; Ru 0.00 -3.02 0.00; Ru 0.00 0.04 -3.06; Ru 0.00 3.08 0.02; Ru 3.10 0.04 -0.01; Ru -3.10 0.04 -0.01; Ru 0.00 -1.50 2.99"}, "path": {"about": "Energies here are r²SCAN's with the quicker settings, over form A, which is the lowest with the final ones. These hops can be repeated without end, and each round advances the guest by 2.17 Å along [0 1 1] on average.", "forms": {"A": {"energy, eV": 0.0, "form": "The guest is on a site of Ru, 0.06 Å from its centre. Empty site: Ru (5.3 Å from the guest)."}, "B": {"energy, eV": 0.05, "form": "The guest is on a site of Ru, 0.03 Å from its centre. Empty site: Ru (4.3 Å from the guest)."}, "C": {"energy, eV": 0.17, "form": "The guest is on a site of Ru, 0.01 Å from its centre. Empty site: Ru (3.1 Å from the guest)."}, "D": {"energy, eV": 1.27, "form": "The guest is on a site of Ti, 0.2 Å from its centre. Empty or shared site: Ru (2.5 Å from the guest). An atom of Ti (2.7 Å from the guest) stands on a site of Ru."}}, "hops": [{"from": "B", "to": "C", "in which": "an atom of Ru moves 3.1 Å", "top, eV": 4.15}, {"from": "C", "to": "B", "in which": "an atom of Ru moves 3.1 Å", "top, eV": 4.15}, {"from": "B", "to": "D", "in which": "an atom of Ti moves 2.52 Å and the guest moves 2.44 Å", "top, eV": 1.79}, {"from": "D", "to": "D", "in which": "an atom of Ti moves 2.52 Å and an atom of Ti moves 2.52 Å", "top, eV": 3.01}, {"from": "D", "to": "B", "in which": "an atom of Ti moves 2.52 Å and the guest moves 2.44 Å", "top, eV": 1.79}]}, "notes_on_the_results": {"doubts": ["A host atom's hop limits the path, and atoms can take wrong sites well under its top. Cycles with two host atoms on wrong sites weren't tried, so the barrier is an upper bound."]}, "run_times": ["r²SCAN relaxation of the perfect supercell, in our DFT code (108 atoms): 68 s on 16 vCPUs (AMD EPYC).", "r²SCAN single points at the full cutoff, on the fine mesh with a search for lower electronic states, and on the coarse mesh, in our DFT code, 2 runs (107 to 108 atoms): 961 to 1,206 s each on 16 vCPUs (AMD EPYC).", "single points in PBEsol, RPBE, optB86b-vdW, in our DFT code, 2 runs (107 to 108 atoms): 183 to 217 s each on 8 vCPUs (AMD EPYC).", "relaxations of a reference crystal or molecule in each functional, in our DFT code, 8 runs (2 atoms): 6 to 22 s each on 8 vCPUs (AMD EPYC, Intel Xeon 6975P-C, Intel Xeon Platinum 8488C).", "a search for forms and paths with the learned potential PET-OMat-S 1.0, which only proposes structures (107 atoms): 656 s on 8 vCPUs (AMD EPYC).", "a stretch of the search for the lowest path, which is many r²SCAN relaxations and elastic bands, in our DFT code (107 atoms): 124 s on one H100.", "r²SCAN single points at the full cutoff, on the fine mesh with a search for lower electronic states, and on the coarse mesh, in our DFT code, 5 runs (107 to 108 atoms): 40 to 51 s each on one H100.", "single points in PBEsol, RPBE, optB86b-vdW, in our DFT code, 2 runs (107 to 108 atoms): 11 to 34 s each on one H100.", "a search for single sites' forms with the learned potential PET-OMat-S 1.0, which only proposes structures, 2 runs (107 to 108 atoms): 42 to 382 s each on 4 vCPUs (AMD EPYC).", "r²SCAN relaxations of one site, in our DFT code, 2 runs (107 to 108 atoms): 60 to 116 s each on 8 vCPUs (AMD EPYC, AMD EPYC 9755)."]}